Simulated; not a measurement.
{"step": "SiClI2* → SiI2* + Cl*", "face": "tetragonal WSi₂(112)", "about": "Part of a network of reactions for the thermal atomic layer deposition of WSi2 on itself. The slab was cut from the crystal at rev-vdW-DF2's lattice (a = 3.226, c = 7.858 Å), and is 8.4 Å thick, with its lowest 57% of atoms held and Si outermost. In rev-vdW-DF2 it had the lowest surface energy of 19 endings of 9 low-index faces that aren't polar, each in its smallest cell, at chemical potentials midway between those of the film's equilibria with its two neighbouring solids. In rev-vdW-DF2's tests of this slab with Cl, CO and an adatom, a finer k-mesh than the energies' moved an energy of adsorption by up to 0.005 eV (0.3%), a wider cell (where the site was the same) by 0.04 eV (2.4%), and more held layers by 0.09 eV (5.5%), where the percentages are of those energies' mean size. Its outer atoms shift off their symmetric places, in patterns that lie within 0.02 eV a cell of one another. The film is taken to be this form of the crystal, though it may grow in another, or be amorphous.", "method": "Plane-wave PAW DFT in our DFT code. rev-vdW-DF2 made the structures and vibrations, from starts that learned potentials proposed, and r²SCAN+rVV10, optB88-vdW and RPBE are single points on those structures. optB88-vdW is close kin to rev-vdW-DF2, so their agreement shows little, and RPBE has no dispersion, so it binds large fragments too weakly. A star marks what is adsorbed. Each fragment is alone in its cell on a clean face, where a film that grows is crowded and rough. Energies are electronic, with no zero-point energy unless they say so. The slab is W24Si60, with its lowest 48 atoms held, in a cell of 1.24 nm² by 25 Å, with a dipole correction. Its k-mesh is 2×2 shifted for structures and 3×3 for energies, which are extrapolated from a Gaussian smearing of 0.2 eV. Each energy had a search for lower electronic states. rev-vdW-DF2's also tested for a magnet, and the other methods have spin only where it found one. Wavenumbers are with the slab held still, so by the reduced mass the stretch of a bond to one of its atoms is too low, by up to about half where that atom is much the lighter. Reactants and products are each at their lowest found, and apart, from runs that aren't among those timed here. Atoms count as bonded within 1.22 times the sum of their covalent radii plus 0.1 Å, and hollows of different stacking aren't told apart.", "search": "The learned potential PET-MAD began 18 scans and 40 guesses with the bonds half made, and refined the lowest, which it also tried at 24 other places. Another learned potential climbed from 32 copies of the lowest tops. DFT tried 2 of the lowest paths, and a lower one may exist. Moves between sites and conformers are taken to be faster than the step. One calculator jumped between all these structures, which is the likely cause of any warning on its trajectory's energy.", "known_errors": ["Against 15 barriers of small molecules on Ru, Rh, Ir and NiAl, derived from measurements (three are those of functionals that match molecular beams, one of them RPBE), the mean absolute error was 0.41 eV (46% of the mean size) in rev-vdW-DF2, 0.50 (55%) in r²SCAN+rVV10, 0.35 (39%) in optB88-vdW and 0.16 (18%) in RPBE. On average rev-vdW-DF2 put the 7 from the gas 0.56 eV (77%) too low, the 5 splittings on the surface 0.29 eV (31%) too low and the 3 recombinations 0.28 eV (22%) too high. In rev-vdW-DF2, 29 differences between them of over 0.2 eV (0.87 on average) were 58% off, and 86% had the right sign. So rev-vdW-DF2 missed our pass mark (0.2 eV and 25%, with differences under 50% off and 85% right in sign). RPBE met it. Trends between faces are barely tested. No measured case had a halogen, a precursor or a large ligand, or was on Mo or a silicide.", "A random 162 steps were searched again on PET-MAD alone, about three times as hard and from another seed. In rev-vdW-DF2 its top was over 0.1 eV lower (about 14% of a typical barrier) in 24, and that much higher in 11. Only 10 of the lower ones were converged saddles that lead to the products, and those were at most 0.5 eV lower.", "As a test of the program alone, VASP made r²SCAN+rVV10 single points on the same structures for 1099 steps of smaller fragments without spin. Its barriers differed from our DFT code's by a mean 0.004 eV (0.6% of their mean size), and by at most 0.03."], "outcome": "In DFT a rough band between a minimum of the reactants and one of the products showed no saddle above both, so the top is the highest minimum on it.", "top_above_the_reactants_eV": {"rev-vdW-DF2": 0.15, "r²SCAN+rVV10": 0.2, "optB88-vdW": 0.3, "RPBE": 0.49, "range": "0.34 eV, 119% of their mean size (0.15 eV without RPBE)"}, "reaction_energy_eV": {"rev-vdW-DF2": -0.52, "r²SCAN+rVV10": -0.59, "optB88-vdW": -0.43, "RPBE": -0.37, "range": "0.22 eV, 46% of their mean size (0.16 eV without RPBE)", "signs": "agree"}, "rates": {"about": "By transition-state theory, at kT/h over the highest in free energy of the top and the two sides, with no tunnelling, diffusion or count of equivalent paths. Where two fragments meet, a constant is per site, and is to be multiplied by both coverages. The adsorbate's atoms vibrate harmonically on a rigid slab, with imaginary modes and those under 50 cm⁻¹ raised to that, which understates the entropy of what is loosely bound.", "°C": [200, 300, 400], "forward": {"rev-vdW-DF2_zero_point_change_to_the_top_eV": -0.02, "rev-vdW-DF2_prefactor_over_the_top_at_300_°C_per_s": "1.0e+13", "log10_rate_constant_per_s": {"rev-vdW-DF2": [11.4, 11.8, 12.1], "r²SCAN+rVV10": [11.0, 11.4, 11.7], "optB88-vdW": [9.9, 10.5, 11.0], "RPBE": [7.9, 8.9, 9.6], "range": [3.5, 2.9, 2.5], "range_without_RPBE": [1.5, 1.3, 1.1]}}, "backward": {"rev-vdW-DF2_zero_point_change_to_the_top_eV": -0.01, "rev-vdW-DF2_prefactor_over_the_top_at_300_°C_per_s": "1.1e+13", "log10_rate_constant_per_s": {"rev-vdW-DF2": [5.9, 7.2, 8.2], "r²SCAN+rVV10": [4.7, 6.2, 7.3], "optB88-vdW": [5.2, 6.7, 7.7], "RPBE": [3.9, 5.6, 6.8], "range": [2.0, 1.6, 1.4], "range_without_RPBE": [1.2, 1.0, 0.9]}}}, "in_rev-vdW-DF2": {"apart": {"SiClI2*": "Si to 1 Si", "Cl*": "Cl to 1 Si", "SiI2*": "Si to 1 Si and 1 W"}, "along_the_path": {"before": {"eV_against_the_top_on_the_structures_mesh": 0.0, "parting_Cl1–Si2_Å": 2.21, "bonded": "Cl to 1 Si; Si to 2 Si and 1 W; I to 1 Si"}, "top": {"eV_against_the_top_on_the_structures_mesh": 0.0, "parting_Cl1–Si2_Å": 2.21, "bonded": "Cl to 1 Si; Si to 2 Si and 1 W; I to 1 Si"}, "after": {"eV_against_the_top_on_the_structures_mesh": -0.62, "parting_Cl1–Si2_Å": 3.3, "bonded": "Cl to 1 Si; Si to 1 Si and 1 W"}}, "at_the_top": {"bonds_to_the_slab_Å": {"Cl1–Si(s)": [2.57], "Si2–W(s)": [2.48], "Si2–Si(s)": [2.84, 2.89], "I3–Si(s)": [2.77]}, "own_bonds_Å": {"Cl1–Si2": 2.21, "Si2–I3": 2.72, "Si2–I4": 2.51}, "bader_charge_e": -0.41, "bader_charges_e": {"Cl1": -0.68, "Si2": 1.01, "I3": -0.34, "I4": -0.4}, "work_function_eV": {"clean": 4.63, "with_it": 4.54}, "d_band_centre_of_the_bonded_atoms_when_clean_eV": -0.31, "largest_move_of_a_slab_atom_Å": 0.36, "wavenumbers_cm-1": "17 27 42 60 74 86 100 131 163 220 347 382", "structure_Å": "Cl1 0.00 0.00 2.43; Si2 -1.74 -0.86 1.37; I3 -1.99 -3.27 2.60; I4 -3.56 0.26 2.70; Si(s) 0.65 0.21 -0.05; W(s) -1.48 -1.15 -1.08; Si(s) -2.31 1.26 -0.52; Si(s) -2.76 -3.10 -0.05"}}, "notes": ["Another path has a saddle in rev-vdW-DF2, at +0.43 eV from this top."], "doubts": ["Some of these results are doubtful; see the notes after them."], "notes_on_the_results": {"doubts": ["SiI2* has a pose 0.14 eV lower in rev-vdW-DF2 that counts as broken, though its I–Si distance is only 3.29 Å, so its energy depends on where a bond is taken to end."]}, "run_times": ["a search for a fragment's poses with the learned potential PET-MAD (88 atoms): 492 s on 16 vCPUs (Intel Xeon).", "a search for a step's saddles with the learned potential PET-MAD (88 atoms): 731 s on 16 vCPUs (AMD EPYC).", "rev-vdW-DF2 search for a saddle and its ends in our DFT code, with the learned potential PET-MAD choosing the steps, 2 runs (88 atoms): 715 to 2,403 s each on 16 vCPUs (Intel Xeon).", "rev-vdW-DF2 relaxation of a slab in our DFT code (84 atoms): 26 s on 16 vCPUs (AMD EPYC).", "rev-vdW-DF2 single point on a slab in our DFT code, with a search for lower electronic states, 3 runs (84 to 88 atoms): 16 to 1,078 s each on 16 vCPUs (AMD EPYC, Intel Xeon).", "r²SCAN+rVV10 single point on a slab in our DFT code, with a search for lower electronic states, 2 runs (84 to 88 atoms): 82 to 121 s each on 16 vCPUs (AMD EPYC).", "optB88-vdW single point on a slab in our DFT code, with a search for lower electronic states, 2 runs (84 to 88 atoms): 29 to 59 s each on 16 vCPUs (AMD EPYC, Intel Xeon).", "RPBE single point on a slab in our DFT code, with a search for lower electronic states, 2 runs (84 to 88 atoms): 19 to 79 s each on 16 vCPUs (AMD EPYC, Intel Xeon).", "searches for saddles and their ends with a learned potential, and not DFT (88 atoms): 17 s on one shared H100.", "rev-vdW-DF2 force constants of an adsorbate by finite differences in our DFT code (88 atoms): 229 s on 16 vCPUs (AMD EPYC)."]}